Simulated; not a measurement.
{"material": "amorphous Ca₀.₉Hf₀.₁O₁.₁ on 4H-SiC", "family": "amorphous insulators on GaN and silicon carbide", "design": {"channel": "4H-SiC", "host": "Ca", "guest": "Hf", "share": 0.1, "nitrogen": 0}, "what": "one periodic stack of amorphous Ca₀.₉Hf₀.₁O₁.₁ and 4H-SiC(0001), with two interfaces", "formula": "Ca44Hf5C120H24O66Si120", "method": "Quenched from the melt with the learned potential PET-MAD, and partly relaxed in r²SCAN with the channel's inner planes held. The barriers use this stack's line-up, HSE06 edges for the channel, and dielectric-dependent PBE0 edges for the vibrating glass. The channel is two mirrored halves, whose backs are capped with hydrogen and face each other across a gap.", "check_against_measurements": {"summary": "Barriers for holes were compared with 18 photoemission values from three groups, mostly of simple oxides on GaN. A change of insulator within one group's values was 0.63 eV off, against 1.03 eV for predicting no change, but among the metal oxides alone it was hardly better than predicting no change. Barriers for electrons failed the same check (1.6 eV off, no better than no change), and oxynitrides, the interface's own dipole and the other properties are unchecked.", "properties": {"barrier for holes": {"bar": "missed, with an error in a change of 0.63 eV, where 0.5 was allowed and predicting no change gives 1.03", "least_change_taken_as_resolved": "0.65 eV"}}, "failed": {"barrier for electrons": "an error in a change of 1.63 eV, against a bar of 0.50 and 1.60 for predicting no change"}}, "known_limit": "Against 12 measured cases on GaN and SiC, ten of this method's conduction edges were within about 0.8 eV, as often high as low. MgO's was about 3 eV too low, and that of an oxide of Al and Ti 1.5 eV too high. So a change in the barrier for electrons between insulators was no better than predicting none.", "caveats": ["By our own rule, a cell is partly crystallised if its cations' strongest Bragg peak is over half a perfect crystal's. Glassy ones have 0.15 to 0.4 of it, and some lie between.", "The hybrid's gaps of these glasses can miss those of real films by about 2 eV either way. Silica's is 9.9 eV against a measured 8.9 (Afanas'ev and Stesmans, 2000), and MgO's barriers on GaN are 2.3 eV for holes and 0.1 for electrons, against a measured 1.2 and 2.8 (Supardan and colleagues, 2019)."], "quench_ps": 13.8, "partly_crystallised": false, "strongest_bragg_peak_of_the_cations": 0.358, "barriers_ev": {"electrons": -1.437, "holes": 3.216}, "r2scan_gap_at_one_k_point_ev": 0.062, "largest_force_left_ev_angstrom": 0.097, "structure_from_learned_potential": {"lattice_angstrom": [[9.228, 5.328, 0.0], [-9.228, 5.328, 0.0], [0.0, 0.0, 51.052]], "sites_fractional": [["Si", 0.9998, 0.4962, 0.5377], ["Si", 0.1624, 0.8213, 0.5377], ["Si", 0.0107, 0.002, 0.5375], ["Si", 0.1622, 0.3347, 0.5386], ["Si", 0.3439, 0.673, 0.5376], ["Si", 0.3323, 0.1692, 0.5386], ["Si", 0.4996, 0.4994, 0.5288], ["Si", 0.6675, 0.8365, 0.5375], ["Si", 0.4981, 0.0069, 0.5379], ["Si", 0.6755, 0.3425, 0.5382], ["Si", 0.832, 0.6716, 0.5376], ["Si", 0.8308, 0.1596, 0.5383], ["C", 0.1706, 0.6614, 0.5247], ["C", 0.3281, 0.9992, 0.5255], ["C", 0.1705, 0.1729, 0.5249], ["C", 0.3326, 0.5004, 0.5247], ["C", 0.504, 0.8411, 0.5246], ["C", 0.5025, 0.3327, 0.5249], ["C", 0.665, 0.6685, 0.5238], ["C", 0.8377, 0.9974, 0.5249], ["C", 0.668, 0.1708, 0.5254], ["C", 0.8372, 0.5063, 0.5248], ["C", 0.001, 0.8317, 0.5245], ["C", 0.9965, 0.3294, 0.5247], ["Si", 0.1673, 0.6659, 0.4879], ["Si", 0.3316, 0.9994, 0.4883], ["Si", 0.1667, 0.1674, 0.488], ["Si", 0.3318, 0.4999, 0.487], ["Si", 0.5006, 0.8356, 0.4879], ["Si", 0.5003, 0.3318, 0.4871], ["Si", 0.6674, 0.668, 0.4867], ["Si", 0.8342, 0.9999, 0.4881], ["Si", 0.6674, 0.1676, 0.4883], ["Si", 0.8347, 0.5012, 0.488], ["Si", 0.0005, 0.8329, 0.4879], ["Si", 0.9988, 0.332, 0.4881], ["C", 0.1667, 0.5, 0.4752], ["C", 0.3333, 0.8333, 0.4752], ["C", 0.1667, 1.0, 0.4752], ["C", 0.3333, 0.3333, 0.4752], ["C", 0.5, 0.6667, 0.4752], ["C", 0.5, 0.1667, 0.4752], ["C", 0.6667, 0.5, 0.4752], ["C", 0.8333, 0.8333, 0.4752], ["C", 0.6667, 1.0, 0.4752], ["C", 0.8333, 0.3333, 0.4752], ["C", 0.0, 0.6667, 0.4752], ["C", 0.0, 0.1667, 0.4752], ["Si", 0.1667, 0.5, 0.4381], ["Si", 0.3333, 0.8333, 0.4381], ["Si", 0.1667, 1.0, 0.4381], ["Si", 0.3333, 0.3333, 0.4381], ["Si", 0.5, 0.6667, 0.4381], ["Si", 0.5, 0.1667, 0.4381], ["Si", 0.6667, 0.5, 0.4381], ["Si", 0.8333, 0.8333, 0.4381], ["Si", 0.6667, 1.0, 0.4381], ["Si", 0.8333, 0.3333, 0.4381], ["Si", 0.0, 0.6667, 0.4381], ["Si", 0.0, 0.1667, 0.4381], ["C", 0.1667, 0.6667, 0.4258], ["C", 0.3333, 0.0, 0.4258], ["C", 0.1667, 0.1667, 0.4258], ["C", 0.3333, 0.5, 0.4258], ["C", 0.5, 0.8333, 0.4258], ["C", 0.5, 0.3333, 0.4258], ["C", 0.6667, 0.6667, 0.4258], ["C", 0.8333, 0.0, 0.4258], ["C", 0.6667, 0.1667, 0.4258], ["C", 0.8333, 0.5, 0.4258], ["C", 0.0, 0.8333, 0.4258], ["C", 0.0, 0.3333, 0.4258], ["Si", 0.1667, 0.6667, 0.3888], ["Si", 0.3333, 0.0, 0.3888], ["Si", 0.1667, 0.1667, 0.3888], ["Si", 0.3333, 0.5, 0.3888], ["Si", 0.5, 0.8333, 0.3888], ["Si", 0.5, 0.3333, 0.3888], ["Si", 0.6667, 0.6667, 0.3888], ["Si", 0.8333, 0.0, 0.3888], ["Si", 0.6667, 0.1667, 0.3888], ["Si", 0.8333, 0.5, 0.3888], ["Si", 0.0, 0.8333, 0.3888], ["Si", 0.0, 0.3333, 0.3888], ["C", 1.0, 0.5, 0.3766], ["C", 0.1667, 0.8333, 0.3766], ["C", 0.0, 0.0, 0.3766], ["C", 0.1667, 0.3333, 0.3766], ["C", 0.3333, 0.6667, 0.3766], ["C", 0.3333, 0.1667, 0.3766], ["C", 0.5, 0.5, 0.3766], ["C", 0.6667, 0.8333, 0.3766], ["C", 0.5, 1.0, 0.3766], ["C", 0.6667, 0.3333, 0.3766], ["C", 0.8333, 0.6667, 0.3766], ["C", 0.8333, 0.1667, 0.3766], ["Si", 1.0, 0.5, 0.3395], ["Si", 0.1667, 0.8333, 0.3395], ["Si", 0.0, 0.0, 0.3395], ["Si", 0.1667, 0.3333, 0.3395], ["Si", 0.3333, 0.6667, 0.3395], ["Si", 0.3333, 0.1667, 0.3395], ["Si", 0.5, 0.5, 0.3395], ["Si", 0.6667, 0.8333, 0.3395], ["Si", 0.5, 1.0, 0.3395], ["Si", 0.6667, 0.3333, 0.3395], ["Si", 0.8333, 0.6667, 0.3395], ["Si", 0.8333, 0.1667, 0.3395], ["C", 0.1667, 0.6667, 0.3272], ["C", 0.3333, 0.0, 0.3272], ["C", 0.1667, 0.1667, 0.3272], ["C", 0.3333, 0.5, 0.3272], ["C", 0.5, 0.8333, 0.3272], ["C", 0.5, 0.3333, 0.3272], ["C", 0.6667, 0.6667, 0.3272], ["C", 0.8333, 0.0, 0.3272], ["C", 0.6667, 0.1667, 0.3272], ["C", 0.8333, 0.5, 0.3272], ["C", 0.0, 0.8333, 0.3272], ["C", 0.0, 0.3333, 0.3272], ["H", 0.1667, 0.6667, 0.3062], ["H", 0.3333, 0.0, 0.3062], ["H", 0.1667, 0.1667, 0.3062], ["H", 0.3333, 0.5, 0.3062], ["H", 0.5, 0.8333, 0.3062], ["H", 0.5, 0.3333, 0.3062], ["H", 0.6667, 0.6667, 0.3062], ["H", 0.8333, 0.0, 0.3062], ["H", 0.6667, 0.1667, 0.3062], ["H", 0.8333, 0.5, 0.3062], ["H", 0.0, 0.8333, 0.3062], ["H", 0.0, 0.3333, 0.3062], ["Si", 0.9986, 0.5005, 0.0002], ["Si", 0.1649, 0.8305, 0.0001], ["Si", 0.0027, 0.0049, 0.9996], ["Si", 0.1647, 0.3327, 0.9999], ["Si", 0.3315, 0.6644, 0.9994], ["Si", 0.3314, 0.1599, 0.9983], ["Si", 0.4962, 0.4956, 0.998], ["Si", 0.6685, 0.8368, 0.999], ["Si", 0.4979, 0.9971, 0.9998], ["Si", 0.6648, 0.3349, 0.9988], ["Si", 0.8352, 0.6735, 0.9978], ["Si", 0.834, 0.1701, 0.9988], ["C", 0.1665, 0.6654, 0.0126], ["C", 0.3322, 0.9969, 0.0124], ["C", 0.1687, 0.1678, 0.0122], ["C", 0.3331, 0.4995, 0.012], ["C", 0.4995, 0.8316, 0.012], ["C", 0.4974, 0.3311, 0.0114], ["C", 0.6649, 0.6661, 0.0107], ["C", 0.834, 0.0028, 0.0119], ["C", 0.6655, 0.1673, 0.0115], ["C", 0.8316, 0.5032, 0.0115], ["C", 0.9999, 0.8356, 0.012], ["C", 0.9986, 0.3336, 0.0125], ["Si", 0.1669, 0.6664, 0.0492], ["Si", 0.3332, 0.9997, 0.0491], ["Si", 0.1673, 0.1668, 0.0489], ["Si", 0.3336, 0.5, 0.0489], ["Si", 0.4999, 0.8328, 0.0489], ["Si", 0.4993, 0.3329, 0.0485], ["Si", 0.6663, 0.6663, 0.0483], ["Si", 0.8335, 0.0006, 0.0488], ["Si", 0.6666, 0.167, 0.0487], ["Si", 0.8327, 0.5009, 0.0486], ["Si", 0.9997, 0.8336, 0.0489], ["Si", 0.9996, 0.3331, 0.0491], ["C", 0.1667, 0.5, 0.0615], ["C", 0.3333, 0.8333, 0.0615], ["C", 0.1667, 1.0, 0.0615], ["C", 0.3333, 0.3333, 0.0615], ["C", 0.5, 0.6667, 0.0615], ["C", 0.5, 0.1667, 0.0615], ["C", 0.6667, 0.5, 0.0615], ["C", 0.8333, 0.8333, 0.0615], ["C", 0.6667, 1.0, 0.0615], ["C", 0.8333, 0.3333, 0.0615], ["C", 0.0, 0.6667, 0.0615], ["C", 0.0, 0.1667, 0.0615], ["Si", 0.1667, 0.5, 0.0986], ["Si", 0.3333, 0.8333, 0.0986], ["Si", 0.1667, 1.0, 0.0986], ["Si", 0.3333, 0.3333, 0.0986], ["Si", 0.5, 0.6667, 0.0986], ["Si", 0.5, 0.1667, 0.0986], ["Si", 0.6667, 0.5, 0.0986], ["Si", 0.8333, 0.8333, 0.0986], ["Si", 0.6667, 1.0, 0.0986], ["Si", 0.8333, 0.3333, 0.0986], ["Si", 0.0, 0.6667, 0.0986], ["Si", 0.0, 0.1667, 0.0986], ["C", 0.1667, 0.6667, 0.111], ["C", 0.3333, 0.0, 0.111], ["C", 0.1667, 0.1667, 0.111], ["C", 0.3333, 0.5, 0.111], ["C", 0.5, 0.8333, 0.111], ["C", 0.5, 0.3333, 0.111], ["C", 0.6667, 0.6667, 0.111], ["C", 0.8333, 0.0, 0.111], ["C", 0.6667, 0.1667, 0.111], ["C", 0.8333, 0.5, 0.111], ["C", 0.0, 0.8333, 0.111], ["C", 0.0, 0.3333, 0.111], ["Si", 0.1667, 0.6667, 0.148], ["Si", 0.3333, 0.0, 0.148], ["Si", 0.1667, 0.1667, 0.148], ["Si", 0.3333, 0.5, 0.148], ["Si", 0.5, 0.8333, 0.148], ["Si", 0.5, 0.3333, 0.148], ["Si", 0.6667, 0.6667, 0.148], ["Si", 0.8333, 0.0, 0.148], ["Si", 0.6667, 0.1667, 0.148], ["Si", 0.8333, 0.5, 0.148], ["Si", 0.0, 0.8333, 0.148], ["Si", 0.0, 0.3333, 0.148], ["C", 1.0, 0.5, 0.1602], ["C", 0.1667, 0.8333, 0.1602], ["C", 0.0, 0.0, 0.1602], ["C", 0.1667, 0.3333, 0.1602], ["C", 0.3333, 0.6667, 0.1602], ["C", 0.3333, 0.1667, 0.1602], ["C", 0.5, 0.5, 0.1602], ["C", 0.6667, 0.8333, 0.1602], ["C", 0.5, 1.0, 0.1602], ["C", 0.6667, 0.3333, 0.1602], ["C", 0.8333, 0.6667, 0.1602], ["C", 0.8333, 0.1667, 0.1602], ["Si", 1.0, 0.5, 0.1973], ["Si", 0.1667, 0.8333, 0.1973], ["Si", 0.0, 0.0, 0.1973], ["Si", 0.1667, 0.3333, 0.1973], ["Si", 0.3333, 0.6667, 0.1973], ["Si", 0.3333, 0.1667, 0.1973], ["Si", 0.5, 0.5, 0.1973], ["Si", 0.6667, 0.8333, 0.1973], ["Si", 0.5, 1.0, 0.1973], ["Si", 0.6667, 0.3333, 0.1973], ["Si", 0.8333, 0.6667, 0.1973], ["Si", 0.8333, 0.1667, 0.1973], ["C", 0.1667, 0.6667, 0.2096], ["C", 0.3333, 0.0, 0.2096], ["C", 0.1667, 0.1667, 0.2096], ["C", 0.3333, 0.5, 0.2096], ["C", 0.5, 0.8333, 0.2096], ["C", 0.5, 0.3333, 0.2096], ["C", 0.6667, 0.6667, 0.2096], ["C", 0.8333, 0.0, 0.2096], ["C", 0.6667, 0.1667, 0.2096], ["C", 0.8333, 0.5, 0.2096], ["C", 0.0, 0.8333, 0.2096], ["C", 0.0, 0.3333, 0.2096], ["H", 0.1667, 0.6667, 0.2306], ["H", 0.3333, 0.0, 0.2306], ["H", 0.1667, 0.1667, 0.2306], ["H", 0.3333, 0.5, 0.2306], ["H", 0.5, 0.8333, 0.2306], ["H", 0.5, 0.3333, 0.2306], ["H", 0.6667, 0.6667, 0.2306], ["H", 0.8333, 0.0, 0.2306], ["H", 0.6667, 0.1667, 0.2306], ["H", 0.8333, 0.5, 0.2306], ["H", 0.0, 0.8333, 0.2306], ["H", 0.0, 0.3333, 0.2306], ["O", 0.4662, 0.0334, 0.7352], ["O", 0.9373, 0.7601, 0.787], ["Ca", 0.1391, 0.9171, 0.7607], ["O", 0.6656, 0.338, 0.9667], ["O", 0.8253, 0.8735, 0.8308], ["Ca", 0.925, 0.1157, 0.8189], ["O", 0.1619, 0.3348, 0.9682], ["Ca", 0.9284, 0.0579, 0.7099], ["Hf", 0.2769, 0.7952, 0.8279], ["O", 0.9698, 0.4895, 0.9096], ["O", 0.89, 0.6265, 0.6721], ["O", 0.5545, 0.9208, 0.6782], ["O", 0.7198, 0.0112, 0.7293], ["O", 0.9916, 0.4839, 0.5694], ["Ca", 0.7821, 0.0415, 0.6506], ["O", 0.2154, 0.633, 0.8538], ["O", 0.8182, 0.1325, 0.5694], ["O", 0.2233, 0.9299, 0.6791], ["O", 0.678, 0.8033, 0.6258], ["Hf", 0.7811, 0.7071, 0.6506], ["Ca", 0.9393, 0.2761, 0.8941], ["O", 0.3907, 0.7113, 0.909], ["Ca", 0.466, 0.9226, 0.8877], ["O", 0.1354, 0.7493, 0.733], ["O", 0.8324, 0.1742, 0.9667], ["Ca", 0.0968, 0.0206, 0.6502], ["Ca", 0.423, 0.5331, 0.7628], ["O", 0.5911, 0.6203, 0.672], ["Ca", 0.3258, 0.1768, 0.8097], ["Ca", 0.9211, 0.2819, 0.601], ["O", 0.1713, 0.4364, 0.7429], ["Ca", 0.4784, 0.3896, 0.6513], ["Hf", 0.0178, 0.8861, 0.82], ["O", 0.0933, 0.8095, 0.8479], ["O", 0.6827, 0.3674, 0.5696], ["Ca", 0.2286, 0.267, 0.6023], ["O", 0.1348, 0.0733, 0.7256], ["Ca", 0.1997, 0.9605, 0.5944], ["O", 0.1318, 0.0904, 0.8354], ["O", 0.1821, 0.3508, 0.9074], ["Ca", 0.5757, 0.6086, 0.5944], ["Ca", 0.659, 0.1393, 0.7015], ["Ca", 0.3047, 0.5317, 0.8811], ["O", 0.7028, 0.9647, 0.7843], ["O", 0.4938, 0.988, 0.9678], ["Ca", 0.4394, 0.0283, 0.6507], ["Ca", 0.1942, 0.6016, 0.5953], ["O", 0.8915, 0.163, 0.8575], ["Ca", 0.7968, 0.9527, 0.8754], ["Ca", 0.1426, 0.018, 0.8793], ["O", 0.5396, 0.238, 0.6787], ["O", 0.8459, 0.6903, 0.9655], ["Ca", 0.536, 0.8912, 0.5959], ["Ca", 0.7908, 0.3866, 0.6528], ["Ca", 0.0906, 0.68, 0.8838], ["Ca", 0.9932, 0.7935, 0.705], ["O", 0.6737, 0.8459, 0.967], ["Ca", 0.8667, 0.9297, 0.5954], ["Ca", 0.8782, 0.5721, 0.5953], ["Ca", 0.328, 0.8114, 0.7044], ["Ca", 0.1393, 0.4816, 0.9413], ["Ca", 0.2986, 0.2927, 0.9436], ["O", 0.9759, 0.8175, 0.6256], ["Ca", 0.635, 0.7834, 0.7041], ["O", 0.7, 0.0515, 0.9073], ["O", 0.8902, 0.2332, 0.6868], ["Ca", 0.8437, 0.0123, 0.9416], ["O", 0.0454, 0.0075, 0.5685], ["O", 0.4839, 0.4864, 0.9657], ["O", 0.3405, 0.7244, 0.7968], ["O", 0.1607, 0.8209, 0.9684], ["Ca", 0.6499, 0.157, 0.9445], ["O", 0.327, 0.1457, 0.6277], ["Ca", 0.1143, 0.7021, 0.6503], ["O", 0.4523, 0.7448, 0.7388], ["O", 0.4887, 0.0193, 0.5695], ["Hf", 0.8084, 0.8332, 0.7725], ["O", 0.6906, 0.517, 0.6276], ["O", 0.0069, 0.0148, 0.9677], ["O", 0.1626, 0.3537, 0.5699], ["O", 0.9945, 0.1295, 0.6239], ["O", 0.8278, 0.8193, 0.7344], ["O", 0.6766, 0.1575, 0.6271], ["O", 0.3327, 0.8088, 0.6239], ["O", 0.2313, 0.9339, 0.8029], ["Ca", 0.0407, 0.8781, 0.942], ["Hf", 0.5644, 0.94, 0.754], ["Ca", 0.5366, 0.2073, 0.5965], ["Ca", 0.5143, 0.6748, 0.9438], ["O", 0.3417, 0.307, 0.7767], ["O", 0.2336, 0.622, 0.6779], ["O", 0.4697, 0.9072, 0.8432], ["O", 0.3823, 0.486, 0.6217], ["O", 0.3437, 0.1853, 0.5705], ["Ca", 0.189, 0.6305, 0.7615], ["Ca", 0.4298, 0.6826, 0.6502], ["Ca", 0.3231, 0.8372, 0.9425], ["O", 0.3292, 0.6615, 0.9669], ["O", 0.3264, 0.144, 0.9668], ["O", 0.148, 0.7855, 0.5689], ["O", 0.9517, 0.9493, 0.9045], ["O", 0.9876, 0.4949, 0.6252], ["O", 0.8746, 0.9013, 0.6758], ["Ca", 0.8389, 0.5107, 0.9443], ["O", 0.8085, 0.6828, 0.5686], ["O", 0.9976, 0.502, 0.9686], ["Ca", 0.5784, 0.8008, 0.8156], ["O", 0.6627, 0.8249, 0.5691], ["Ca", 0.3472, 0.1201, 0.708], ["Ca", 0.1369, 0.222, 0.7577], ["Ca", 0.0838, 0.4436, 0.702], ["O", 0.6184, 0.6762, 0.784], ["O", 0.3745, 0.6786, 0.5688], ["O", 0.244, 0.9057, 0.903], ["O", 0.0053, 0.0264, 0.7843]]}, "structure_after_r2scan": {"lattice_angstrom": [[9.228, 5.328, 0.0], [-9.228, 5.328, 0.0], [0.0, 0.0, 51.052]], "sites_fractional": [["Si", 0.9988, 0.4943, 0.5372], ["Si", 0.1597, 0.8179, 0.5373], ["Si", 0.0127, 0.0026, 0.5376], ["Si", 0.1606, 0.3323, 0.5382], ["Si", 0.3453, 0.6703, 0.5375], ["Si", 0.3341, 0.1713, 0.5379], ["Si", 0.4987, 0.4978, 0.5283], ["Si", 0.6685, 0.8367, 0.5375], ["Si", 0.4948, 0.0048, 0.5381], ["Si", 0.6745, 0.3421, 0.5376], ["Si", 0.8316, 0.6704, 0.5374], ["Si", 0.8267, 0.1584, 0.5383], ["C", 0.171, 0.6598, 0.5248], ["C", 0.3261, 0.9977, 0.5258], ["C", 0.1706, 0.1724, 0.5247], ["C", 0.3313, 0.4979, 0.5245], ["C", 0.5039, 0.8407, 0.5251], ["C", 0.5029, 0.3327, 0.5243], ["C", 0.6645, 0.6677, 0.5241], ["C", 0.8385, 0.9981, 0.5255], ["C", 0.6647, 0.1689, 0.5255], ["C", 0.8373, 0.5058, 0.5247], ["C", 0.0002, 0.8311, 0.5246], ["C", 0.9945, 0.3273, 0.5248], ["Si", 0.1677, 0.6655, 0.4879], ["Si", 0.3311, 0.9991, 0.4882], ["Si", 0.1667, 0.1672, 0.4879], ["Si", 0.3316, 0.4993, 0.4868], ["Si", 0.5007, 0.8358, 0.4879], ["Si", 0.5003, 0.332, 0.4866], ["Si", 0.6671, 0.6677, 0.4866], ["Si", 0.8346, 0.0001, 0.4882], ["Si", 0.6668, 0.1672, 0.4882], ["Si", 0.8349, 0.5012, 0.4878], ["Si", 0.0003, 0.8327, 0.4878], ["Si", 0.9983, 0.3313, 0.488], ["C", 0.1667, 0.5, 0.4752], ["C", 0.3333, 0.8333, 0.4752], ["C", 0.1667, 1.0, 0.4752], ["C", 0.3333, 0.3333, 0.4752], ["C", 0.5, 0.6667, 0.4752], ["C", 0.5, 0.1667, 0.4752], ["C", 0.6667, 0.5, 0.4752], ["C", 0.8333, 0.8333, 0.4752], ["C", 0.6667, 1.0, 0.4752], ["C", 0.8333, 0.3333, 0.4752], ["C", 0.0, 0.6667, 0.4752], ["C", 0.0, 0.1667, 0.4752], ["Si", 0.1667, 0.5, 0.4381], ["Si", 0.3333, 0.8333, 0.4381], ["Si", 0.1667, 1.0, 0.4381], ["Si", 0.3333, 0.3333, 0.4381], ["Si", 0.5, 0.6667, 0.4381], ["Si", 0.5, 0.1667, 0.4381], ["Si", 0.6667, 0.5, 0.4381], ["Si", 0.8333, 0.8333, 0.4381], ["Si", 0.6667, 1.0, 0.4381], ["Si", 0.8333, 0.3333, 0.4381], ["Si", 0.0, 0.6667, 0.4381], ["Si", 0.0, 0.1667, 0.4381], ["C", 0.1667, 0.6667, 0.4258], ["C", 0.3333, 0.0, 0.4258], ["C", 0.1667, 0.1667, 0.4258], ["C", 0.3333, 0.5, 0.4258], ["C", 0.5, 0.8333, 0.4258], ["C", 0.5, 0.3333, 0.4258], ["C", 0.6667, 0.6667, 0.4258], ["C", 0.8333, 0.0, 0.4258], ["C", 0.6667, 0.1667, 0.4258], ["C", 0.8333, 0.5, 0.4258], ["C", 0.0, 0.8333, 0.4258], ["C", 0.0, 0.3333, 0.4258], ["Si", 0.1667, 0.6667, 0.3888], ["Si", 0.3333, 0.0, 0.3888], ["Si", 0.1667, 0.1667, 0.3888], ["Si", 0.3333, 0.5, 0.3888], ["Si", 0.5, 0.8333, 0.3888], ["Si", 0.5, 0.3333, 0.3888], ["Si", 0.6667, 0.6667, 0.3888], ["Si", 0.8333, 0.0, 0.3888], ["Si", 0.6667, 0.1667, 0.3888], ["Si", 0.8333, 0.5, 0.3888], ["Si", 0.0, 0.8333, 0.3888], ["Si", 0.0, 0.3333, 0.3888], ["C", 1.0, 0.5, 0.3766], ["C", 0.1667, 0.8333, 0.3766], ["C", 0.0, 0.0, 0.3766], ["C", 0.1667, 0.3333, 0.3766], ["C", 0.3333, 0.6667, 0.3766], ["C", 0.3333, 0.1667, 0.3766], ["C", 0.5, 0.5, 0.3766], ["C", 0.6667, 0.8333, 0.3766], ["C", 0.5, 1.0, 0.3766], ["C", 0.6667, 0.3333, 0.3766], ["C", 0.8333, 0.6667, 0.3766], ["C", 0.8333, 0.1667, 0.3766], ["Si", 1.0, 0.5, 0.3395], ["Si", 0.1667, 0.8333, 0.3395], ["Si", 0.0, 0.0, 0.3395], ["Si", 0.1667, 0.3333, 0.3395], ["Si", 0.3333, 0.6667, 0.3395], ["Si", 0.3333, 0.1667, 0.3395], ["Si", 0.5, 0.5, 0.3395], ["Si", 0.6667, 0.8333, 0.3395], ["Si", 0.5, 1.0, 0.3395], ["Si", 0.6667, 0.3333, 0.3395], ["Si", 0.8333, 0.6667, 0.3395], ["Si", 0.8333, 0.1667, 0.3395], ["C", 0.1667, 0.6667, 0.3272], ["C", 0.3333, 0.0, 0.3272], ["C", 0.1667, 0.1667, 0.3272], ["C", 0.3333, 0.5, 0.3272], ["C", 0.5, 0.8333, 0.3272], ["C", 0.5, 0.3333, 0.3272], ["C", 0.6667, 0.6667, 0.3272], ["C", 0.8333, 0.0, 0.3272], ["C", 0.6667, 0.1667, 0.3272], ["C", 0.8333, 0.5, 0.3272], ["C", 0.0, 0.8333, 0.3272], ["C", 0.0, 0.3333, 0.3272], ["H", 0.1667, 0.6667, 0.3062], ["H", 0.3333, 0.0, 0.3062], ["H", 0.1667, 0.1667, 0.3062], ["H", 0.3333, 0.5, 0.3062], ["H", 0.5, 0.8333, 0.3062], ["H", 0.5, 0.3333, 0.3062], ["H", 0.6667, 0.6667, 0.3062], ["H", 0.8333, 0.0, 0.3062], ["H", 0.6667, 0.1667, 0.3062], ["H", 0.8333, 0.5, 0.3062], ["H", 0.0, 0.8333, 0.3062], ["H", 0.0, 0.3333, 0.3062], ["Si", 0.9988, 0.5002, 0.0007], ["Si", 0.1658, 0.8304, 0.0003], ["Si", 0.0027, 0.0049, 0.0001], ["Si", 0.1648, 0.3325, 0.0004], ["Si", 0.332, 0.6647, 0.9998], ["Si", 0.3318, 0.1602, 0.9987], ["Si", 0.4965, 0.4955, 0.9984], ["Si", 0.6684, 0.8364, 0.9994], ["Si", 0.4981, 0.9974, 0.0001], ["Si", 0.6648, 0.3349, 0.9991], ["Si", 0.8347, 0.6727, 0.9984], ["Si", 0.8342, 0.17, 0.9993], ["C", 0.1665, 0.6651, 0.0127], ["C", 0.3322, 0.9966, 0.0125], ["C", 0.1687, 0.1676, 0.0124], ["C", 0.333, 0.4993, 0.0121], ["C", 0.4995, 0.8315, 0.0121], ["C", 0.4974, 0.3308, 0.0115], ["C", 0.6646, 0.6657, 0.0109], ["C", 0.8337, 0.0022, 0.012], ["C", 0.6654, 0.1672, 0.0116], ["C", 0.8315, 0.5026, 0.0116], ["C", 0.0003, 0.8353, 0.012], ["C", 0.9986, 0.3332, 0.0127], ["Si", 0.1671, 0.6666, 0.0493], ["Si", 0.3333, 0.9998, 0.0492], ["Si", 0.1676, 0.167, 0.0491], ["Si", 0.3337, 0.5002, 0.049], ["Si", 0.5, 0.8329, 0.049], ["Si", 0.4995, 0.333, 0.0487], ["Si", 0.6663, 0.6663, 0.0485], ["Si", 0.8336, 0.0007, 0.049], ["Si", 0.6667, 0.1671, 0.0488], ["Si", 0.8329, 0.5009, 0.0488], ["Si", 0.0001, 0.8337, 0.049], ["Si", 0.9997, 0.3332, 0.0493], ["C", 0.1667, 0.5, 0.0615], ["C", 0.3333, 0.8333, 0.0615], ["C", 0.1667, 1.0, 0.0615], ["C", 0.3333, 0.3333, 0.0615], ["C", 0.5, 0.6667, 0.0615], ["C", 0.5, 0.1667, 0.0615], ["C", 0.6667, 0.5, 0.0615], ["C", 0.8333, 0.8333, 0.0615], ["C", 0.6667, 1.0, 0.0615], ["C", 0.8333, 0.3333, 0.0615], ["C", 0.0, 0.6667, 0.0615], ["C", 0.0, 0.1667, 0.0615], ["Si", 0.1667, 0.5, 0.0986], ["Si", 0.3333, 0.8333, 0.0986], ["Si", 0.1667, 1.0, 0.0986], ["Si", 0.3333, 0.3333, 0.0986], ["Si", 0.5, 0.6667, 0.0986], ["Si", 0.5, 0.1667, 0.0986], ["Si", 0.6667, 0.5, 0.0986], ["Si", 0.8333, 0.8333, 0.0986], ["Si", 0.6667, 1.0, 0.0986], ["Si", 0.8333, 0.3333, 0.0986], ["Si", 0.0, 0.6667, 0.0986], ["Si", 0.0, 0.1667, 0.0986], ["C", 0.1667, 0.6667, 0.111], ["C", 0.3333, 0.0, 0.111], ["C", 0.1667, 0.1667, 0.111], ["C", 0.3333, 0.5, 0.111], ["C", 0.5, 0.8333, 0.111], ["C", 0.5, 0.3333, 0.111], ["C", 0.6667, 0.6667, 0.111], ["C", 0.8333, 0.0, 0.111], ["C", 0.6667, 0.1667, 0.111], ["C", 0.8333, 0.5, 0.111], ["C", 0.0, 0.8333, 0.111], ["C", 0.0, 0.3333, 0.111], ["Si", 0.1667, 0.6667, 0.148], ["Si", 0.3333, 0.0, 0.148], ["Si", 0.1667, 0.1667, 0.148], ["Si", 0.3333, 0.5, 0.148], ["Si", 0.5, 0.8333, 0.148], ["Si", 0.5, 0.3333, 0.148], ["Si", 0.6667, 0.6667, 0.148], ["Si", 0.8333, 0.0, 0.148], ["Si", 0.6667, 0.1667, 0.148], ["Si", 0.8333, 0.5, 0.148], ["Si", 0.0, 0.8333, 0.148], ["Si", 0.0, 0.3333, 0.148], ["C", 1.0, 0.5, 0.1602], ["C", 0.1667, 0.8333, 0.1602], ["C", 0.0, 0.0, 0.1602], ["C", 0.1667, 0.3333, 0.1602], ["C", 0.3333, 0.6667, 0.1602], ["C", 0.3333, 0.1667, 0.1602], ["C", 0.5, 0.5, 0.1602], ["C", 0.6667, 0.8333, 0.1602], ["C", 0.5, 1.0, 0.1602], ["C", 0.6667, 0.3333, 0.1602], ["C", 0.8333, 0.6667, 0.1602], ["C", 0.8333, 0.1667, 0.1602], ["Si", 1.0, 0.5, 0.1973], ["Si", 0.1667, 0.8333, 0.1973], ["Si", 0.0, 0.0, 0.1973], ["Si", 0.1667, 0.3333, 0.1973], ["Si", 0.3333, 0.6667, 0.1973], ["Si", 0.3333, 0.1667, 0.1973], ["Si", 0.5, 0.5, 0.1973], ["Si", 0.6667, 0.8333, 0.1973], ["Si", 0.5, 1.0, 0.1973], ["Si", 0.6667, 0.3333, 0.1973], ["Si", 0.8333, 0.6667, 0.1973], ["Si", 0.8333, 0.1667, 0.1973], ["C", 0.1667, 0.6667, 0.2096], ["C", 0.3333, 0.0, 0.2096], ["C", 0.1667, 0.1667, 0.2096], ["C", 0.3333, 0.5, 0.2096], ["C", 0.5, 0.8333, 0.2096], ["C", 0.5, 0.3333, 0.2096], ["C", 0.6667, 0.6667, 0.2096], ["C", 0.8333, 0.0, 0.2096], ["C", 0.6667, 0.1667, 0.2096], ["C", 0.8333, 0.5, 0.2096], ["C", 0.0, 0.8333, 0.2096], ["C", 0.0, 0.3333, 0.2096], ["H", 0.1667, 0.6667, 0.2306], ["H", 0.3333, 0.0, 0.2306], ["H", 0.1667, 0.1667, 0.2306], ["H", 0.3333, 0.5, 0.2306], ["H", 0.5, 0.8333, 0.2306], ["H", 0.5, 0.3333, 0.2306], ["H", 0.6667, 0.6667, 0.2306], ["H", 0.8333, 0.0, 0.2306], ["H", 0.6667, 0.1667, 0.2306], ["H", 0.8333, 0.5, 0.2306], ["H", 0.0, 0.8333, 0.2306], ["H", 0.0, 0.3333, 0.2306], ["O", 0.4727, 0.032, 0.7337], ["O", 0.9359, 0.7609, 0.7879], ["Ca", 0.129, 0.9143, 0.7593], ["O", 0.6661, 0.3384, 0.9669], ["O", 0.8435, 0.894, 0.8321], ["Ca", 0.9808, 0.1486, 0.8225], ["O", 0.161, 0.333, 0.9686], ["Ca", 0.9307, 0.0425, 0.7095], ["Hf", 0.2766, 0.7868, 0.827], ["O", 0.9771, 0.4992, 0.9103], ["O", 0.8835, 0.6042, 0.6719], ["O", 0.5446, 0.8974, 0.6779], ["O", 0.7144, 0.9882, 0.7269], ["O", 0.9907, 0.4797, 0.569], ["Ca", 0.7864, 0.027, 0.649], ["O", 0.2204, 0.6311, 0.8537], ["O", 0.8032, 0.1323, 0.5696], ["O", 0.2157, 0.9126, 0.6784], ["O", 0.6767, 0.7859, 0.6257], ["Hf", 0.7735, 0.6844, 0.6498], ["Ca", 0.9439, 0.2836, 0.8959], ["O", 0.4085, 0.7159, 0.908], ["Ca", 0.4768, 0.9253, 0.8873], ["O", 0.1366, 0.7539, 0.7326], ["O", 0.8326, 0.1741, 0.9671], ["Ca", 0.0943, 0.9995, 0.6483], ["Ca", 0.4152, 0.553, 0.7736], ["O", 0.5838, 0.6003, 0.6715], ["Ca", 0.3402, 0.1762, 0.8103], ["Ca", 0.9458, 0.282, 0.5978], ["O", 0.143, 0.4236, 0.7421], ["Ca", 0.4739, 0.3719, 0.6501], ["Hf", 0.0262, 0.8885, 0.82], ["O", 0.0934, 0.801, 0.847], ["O", 0.6809, 0.3692, 0.5691], ["Ca", 0.2271, 0.2527, 0.6009], ["O", 0.1491, 0.0878, 0.7262], ["Ca", 0.2321, 0.97, 0.5904], ["O", 0.1528, 0.0926, 0.8367], ["O", 0.1857, 0.3552, 0.9084], ["Ca", 0.5591, 0.6022, 0.5916], ["Ca", 0.6559, 0.1193, 0.699], ["Ca", 0.3083, 0.5307, 0.8814], ["O", 0.7012, 0.9693, 0.7823], ["O", 0.4951, 0.9889, 0.9681], ["Ca", 0.4355, 0.0121, 0.6493], ["Ca", 0.1942, 0.6144, 0.5929], ["O", 0.9146, 0.1762, 0.8593], ["Ca", 0.8133, 0.9633, 0.8765], ["Ca", 0.155, 0.0195, 0.8805], ["O", 0.5351, 0.2193, 0.6777], ["O", 0.8447, 0.6887, 0.966], ["Ca", 0.558, 0.9081, 0.5958], ["Ca", 0.7882, 0.369, 0.6511], ["Ca", 0.0987, 0.6837, 0.8837], ["Ca", 0.9864, 0.7729, 0.7034], ["O", 0.6736, 0.8451, 0.9673], ["Ca", 0.8708, 0.8987, 0.5947], ["Ca", 0.8712, 0.5588, 0.5943], ["Ca", 0.3225, 0.7962, 0.7028], ["Ca", 0.142, 0.4829, 0.9429], ["Ca", 0.2993, 0.2932, 0.9445], ["O", 0.9653, 0.7911, 0.6261], ["Ca", 0.6304, 0.7661, 0.7027], ["O", 0.711, 0.06, 0.9073], ["O", 0.8871, 0.2087, 0.6851], ["Ca", 0.8435, 0.0124, 0.9428], ["O", 0.0527, 0.0102, 0.5688], ["O", 0.4834, 0.4858, 0.9661], ["O", 0.334, 0.7032, 0.7971], ["O", 0.1635, 0.8199, 0.9685], ["Ca", 0.6512, 0.1582, 0.9453], ["O", 0.3265, 0.1312, 0.6268], ["Ca", 0.108, 0.6845, 0.6492], ["O", 0.4406, 0.7328, 0.7398], ["O", 0.4767, 0.0125, 0.5702], ["Hf", 0.8142, 0.8415, 0.7731], ["O", 0.6863, 0.4921, 0.6277], ["O", 0.0064, 0.0148, 0.9682], ["O", 0.1565, 0.3445, 0.5699], ["O", 0.9947, 0.1101, 0.6235], ["O", 0.845, 0.82, 0.7357], ["O", 0.6653, 0.1327, 0.6271], ["O", 0.3338, 0.8, 0.6235], ["O", 0.2331, 0.9306, 0.8018], ["Ca", 0.0365, 0.8742, 0.9438], ["Hf", 0.5637, 0.9329, 0.752], ["Ca", 0.5465, 0.2114, 0.5963], ["Ca", 0.5161, 0.6738, 0.9444], ["O", 0.3253, 0.3243, 0.7845], ["O", 0.228, 0.6059, 0.6772], ["O", 0.4682, 0.9094, 0.8418], ["O", 0.3815, 0.4703, 0.6213], ["O", 0.3529, 0.1934, 0.5699], ["Ca", 0.1856, 0.6283, 0.7592], ["Ca", 0.4256, 0.6676, 0.6486], ["Ca", 0.3277, 0.8396, 0.9429], ["O", 0.3308, 0.6626, 0.967], ["O", 0.3261, 0.1439, 0.9671], ["O", 0.1429, 0.7784, 0.5686], ["O", 0.9612, 0.9468, 0.905], ["O", 0.9856, 0.4811, 0.6243], ["O", 0.869, 0.879, 0.6759], ["Ca", 0.8406, 0.5116, 0.9451], ["O", 0.8108, 0.6823, 0.5689], ["O", 0.9969, 0.5007, 0.969], ["Ca", 0.604, 0.8319, 0.8172], ["O", 0.6672, 0.826, 0.5693], ["Ca", 0.3459, 0.1064, 0.7064], ["Ca", 0.1429, 0.2302, 0.7581], ["Ca", 0.0797, 0.4185, 0.6996], ["O", 0.6295, 0.688, 0.7876], ["O", 0.3786, 0.6694, 0.5688], ["O", 0.2619, 0.9098, 0.9016], ["O", 0.009, 0.0307, 0.7846]]}, "definitions": "The barrier for holes is the channel's valence edge less the insulator's, and that for electrons is the insulator's conduction edge less the channel's. By our own rule, the glass's valence edge passes over one filled level for every 20 anions, which in oxides usually puts it 0.2 to 0.7 eV under the highest, and with nitrogen can put it further. Its conduction edge passes over up to as many empty levels that are spread over fewer than ten atoms.", "run_times": ["r²SCAN and HSE06 on the channel's crystal (8 atoms): 8 s on 16 vCPUs (Intel Xeon).", "melt, quench and vibrations of the glass with PET-MAD, 6 runs (109 atoms): 2,020 to 2,781 s each on 4 vCPUs (AMD EPYC).", "r²SCAN relaxation of the glass in the DFT code, 6 runs (109 atoms): 121 to 894 s each on 16 vCPUs (AMD EPYC).", "levels of the glass in the DFT code, once with HSE06 and twice with dielectric-dependent PBE0, 6 runs (109 atoms): 330 to 530 s each on 16 vCPUs (AMD EPYC).", "melt and quench of the insulator on the channel with PET-MAD, 10 runs (283 atoms): 723 to 1,580 s each on 16 vCPUs (AMD EPYC, Intel Xeon).", "r²SCAN relaxation of the stack in the DFT code, 10 runs (379 atoms): 249 to 815 s each on 16 vCPUs (AMD EPYC, Intel Xeon)."]}